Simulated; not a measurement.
{"formula": "Sr2Au2Ge3", "space_group": "Cmcm", "property": "relaxed structure and formation energy", "method": {"name": "r²SCAN", "program": "dft", "known_error": "On alloys and other crystals with few anions or none in our tests, it missed measured formation enthalpies by 0.05 eV per atom and volumes by 1.5% on average. Its competing phases and elements may have used any of our builds. Put on one zero, their energies agreed within 0.13 meV per atom in nine of ten, but about one magnetic run in fifty ended in another state."}, "notes": ["A learned potential took the relaxation's first steps, and DFT finished it. No distortion of lower symmetry was looked for, except any that an order of spins or orbitals brings, so the crystal may be unstable against one.", "The values with spin–orbit coupling rest on a further run, with no atom moved. All the others leave it out.", "The hull is built from a list of measured and predicted phases of these elements, in the same method. Most of those were relaxed by a learned potential and then loosely by DFT, which in a few left the potential's cell as it was.", "In our tests the cohesive energies of 22 transition metals missed by 0.4 eV per atom on average, and a compound carries its elements' errors in proportion.", "The states at the Fermi level are averaged over about 0.1 eV.", "A label such as Sr1 counts that element's sites, in the structure's order.", "The formation energy is relative to fcc Sr (ferromagnetic in r²SCAN, unlike the real metal; the moments lower that metal by about 8 meV per Sr atom), fcc Au and diamond Ge.", "Our list of phases has no other structure of this formula, so none was compared."], "structure": {"cell": {"a": 4.641, "b": 19.463, "c": 7.134}, "sites": [["Sr", "4c", 0, 0.0607, 0.25], ["Sr", "4c", 0, 0.84, 0.25], ["Au", "8f", 0, 0.3174, 0.5548], ["Ge", "4c", 0, 0.2283, 0.25], ["Ge", "8f", 0, 0.4437, 0.0771]], "relaxed_in": "r²SCAN", "before_relaxation": {"source": "a calculated one from the Alexandria database", "space_group": "Cmcm", "cell": {"a": 4.67, "b": 19.654, "c": 7.222}, "sites": [["Sr", "4c", 0, 0.0598, 0.25], ["Sr", "4c", 0, 0.8404, 0.25], ["Au", "8f", 0, 0.3166, 0.5542], ["Ge", "4c", 0, 0.2271, 0.25], ["Ge", "8f", 0, 0.4433, 0.0766]]}}, "values": {"formation_energy_eV_per_atom": -0.59, "energy_above_hull_meV_per_atom": 66, "cohesive_energy_eV_per_atom": 3.74, "band_gap_eV": 0.0, "states_at_fermi_level_per_eV_per_atom": 0.28, "unenhanced_sommerfeld_coefficient_mJ_per_K2_per_mol_of_atoms": 0.67, "density_g_per_cm3": 8.11, "volume_Å3_per_atom": 23.01, "magnetic_order": "none", "formation_energy_with_spin_orbit_eV_per_atom": -0.595, "band_gap_with_spin_orbit_eV": 0.0, "states_at_fermi_level_with_spin_orbit_per_eV_per_atom": 0.28, "dimensions_of_bonding": 3, "is_polar": false, "nearest_neighbours_Å": {"Ge–Ge": 2.45, "Au–Ge": 2.63, "Sr–Ge": 3.18}, "neighbours": {"Sr1": "9 Ge (1 at 3.26, 4 at 3.29 and 4 at 3.48 Å), 4 Au at 3.60 Å and 2 Sr at 4.06 Å", "Sr2": "6 Ge (2 at 3.18 and 4 at 3.31 Å), 6 Au (4 at 3.21 and 2 at 3.37 Å) and 2 Sr at 4.06 Å [2 more Ge at 3.81 Å]", "Au": "4 Ge (1 at 2.63, 1 at 2.78 and 2 at 2.85 Å), 1 Au at 2.79 Å and 5 Sr (2 at 3.21, 1 at 3.37 and 2 at 3.60 Å) [2 more Au at 3.59 Å]", "Ge1": "6 Au (2 at 2.78 and 4 at 2.85 Å) and 3 Sr (2 at 3.18 and 1 at 3.26 Å) [2 more Sr at 3.81 Å]", "Ge2": "2 Ge at 2.45 and 2.47 Å, 1 Au at 2.63 Å and 6 Sr (2 at 3.29, 2 at 3.31 and 2 at 3.48 Å)"}, "lowest_mixture_of_other_formulas": [{"formula": "Sr2AuGe3", "space_group": "Fmmm", "share_of_atoms": 0.429, "formation_energy_eV_per_atom": -0.722, "structure_is_from": "OQMD"}, {"formula": "Sr3Au4Ge4", "space_group": "Immm", "share_of_atoms": 0.393, "formation_energy_eV_per_atom": -0.649, "structure_is_from": "OQMD"}, {"formula": "SrAu2Ge2", "space_group": "I4/mmm", "share_of_atoms": 0.179, "formation_energy_eV_per_atom": -0.514, "structure_is_from": "the Materials Project"}], "energy_above_that_mixture_meV_per_atom": 66}, "notes_on_the_results": {"notes": ["No moments survive from a start with parallel spins.", "Its electrons could fill whole bands, but these overlap the next by at least 1.51 eV."]}, "run_times": {"relaxation_and_ground_state": ["The learned potential PET-MAD, first guess at the structure, which DFT may not use (14 atoms): 10 s on 4 vCPUs (Intel Xeon).", "r²SCAN single point, 2 runs (14 atoms): 9 s (135 k-points, light settings) and 11 s (36 k-points, spin-polarised) on 4 vCPUs (AMD EPYC).", "r²SCAN single point, 2 runs (14 atoms): 8 s (135 k-points, spin-polarised, light settings) and 19 s (360 k-points) on 16 vCPUs.", "r²SCAN relaxation (14 atoms, 120 k-points, 5 steps): 27 s on 16 vCPUs (Intel Xeon).", "r²SCAN single point with band energies (14 atoms, 162 k-points, bands at 152 k-points): 19 s on 16 vCPUs (AMD EPYC).", "r²SCAN single point with density of states (14 atoms, 80 k-points, 640-point k-mesh for the density of states): 23 s on 16 vCPUs (Intel Xeon).", "r²SCAN+SOC single point with density of states (14 atoms, 80 k-points, 640-point k-mesh for the density of states): 1.7 min on 16 vCPUs (Intel Xeon).", "Together these used 54 vCPU-minutes."]}}